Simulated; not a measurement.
{"formula": "Y2CuTiS5", "space_group": "Cmc2_1", "property": "Bader charges", "method": {"name": "r²SCAN, with Bader's analysis of the density", "program": "our DFT code", "known_error": "In our tests on over 100 crystals, our DFT code's and VASP's mean charges of an element differed by 0.01 e in the median, and by about 0.3 e at most, in perchlorates, where our DFT code's match a calculation with all the electrons."}, "notes": ["Sites are numbered by element in the order of the structure's list, and are given only where an element's atoms differ by 0.05 e or more.", "A Bader charge is not an oxidation state: in a salt it's usually smaller, and in an alloy it also counts how the atoms share the space.", "Our own script averages the atoms' charges, and gives any maximum of the density on a bond between two like atoms of a non-metal or metalloid to those atoms.", "The remaining notes are on the crystal's structure and ground state.", "r²SCAN can choose the wrong magnetic order, or give one to a crystal that really has none."], "caution": "The crystal's structure or ground state is in some doubt; see the notes after the results.", "values": {"mean_charges_e": {"Y": 2.02, "Cu": 0.48, "Ti": 1.66, "S": -1.24}, "charges_of_unlike_sites_e": {"S1": -1.03, "S2": -1.29, "S3": -1.27, "S4": -1.34, "S5": -1.25}, "mean_basin_volumes_Å3": {"Y": 14.4, "Cu": 11.9, "Ti": 9.9, "S": 23.6}}, "structure": {"cell": {"a": 3.751, "b": 16.056, "c": 11.198}, "sites": [["Y", "4a", 0, 0.1131, 0], ["Y", "4a", 0, 0.1287, 0.3832], ["Cu", "4a", 0, 0.4352, 0.2418], ["Ti", "4a", 0, 0.1915, 0.6773], ["S", "4a", 0, 0.0488, 0.6343], ["S", "4a", 0, 0.2879, 0.0249], ["S", "4a", 0, 0.3064, 0.3327], ["S", "4a", 0, 0.3513, 0.6861], ["S", "4a", 0, 0.4967, 0.9155]], "relaxed_in": "r²SCAN", "starting_structure": "a calculated one from the Alexandria database"}, "ground_state": {"method": "r²SCAN", "program": "our DFT code", "energy_above_hull_meV_per_atom": 67, "magnetic_order": "antiferromagnetic"}, "notes_on_the_results": {"notes": ["The remaining notes are on the crystal's structure and ground state.", "Without a U, the gap in r²SCAN of a compound with moments on an open d shell can be several times too narrow."]}, "run_times": {"this_property": ["Our DFT code, r²SCAN single point with Bader charges (36 atoms, 60 k-points, spin-polarised): 1.8 min on 16 vCPUs (AMD EPYC)."]}}